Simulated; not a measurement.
{"formula": "LiCuF2", "space_group": "R-3m", "property": "orbital make-up of the electronic states", "method": {"name": "r²SCAN, with Löwdin's projections of the states", "program": "our DFT code", "known_error": "In our tests on 61 crystals, our DFT code and VASP agreed within 0.05 eV on a centre and 1 point on a share nine times in ten, but another choice of orbitals often changes a share by 10 to 60% of itself, and typically moves a centre by 0.1 eV, or by 0.3 for an early metal's d and 0.7 for a metal's p."}, "notes": ["Our DFT code projects the states on free atoms' orbitals, made orthogonal by Löwdin's method, and our own script averages over energy, so counts and shares are approximate.", "A shell's centre is the mean energy of the middle 80% of its filled states, over all its element's atoms, and its marks are the means around their 10% and 90% points. Its count includes its share of the bonds, so a formally empty shell has one too.", "What a shell has below the lowest energy that is counted, as in the 2s bands of N, O and F, is left out, so its count can be short.", "Energies are from the valence-band top, and states are counted down to −12 eV. A shell may have gaps between its marks, so its centre is a mean and needn't be a level. Weight in a distant band can pull a mark far out, and the centre too.", "The shares of the highest filled and the lowest empty state are means over any states that are degenerate with them. Those within 0.3 eV can differ, since a flatter band nearby can outweigh that state.", "The remaining notes are on the crystal's structure and ground state.", "r²SCAN puts Cu's and Ag's filled d levels too high, so such a compound's gap is typically 1 to 2 eV too narrow, and can close."], "caution": "Some of these results are doubtful; see the notes after them.", "values": {"filled_shells": {"Cu 3d": {"electrons_per_atom": 9.6, "centre_eV": -1.48, "lower_mark_eV": -3.5, "upper_mark_eV": -0.7}, "F 2p": {"electrons_per_atom": 5.8, "centre_eV": -5.16, "lower_mark_eV": -6.6, "upper_mark_eV": -3.4}}, "shares_within_0.3_eV_of_the_valence_band_top_percent": {"Cu 3d": 81, "F 2p": 12, "the rest": 8}, "shares_within_0.3_eV_of_the_conduction_band_bottom_percent": {"Cu 3d": 33, "F 2p": 17, "the rest": 50}, "shares_of_the_highest_filled_state_percent": {"Cu 3d": 80, "F 2p": 13, "the rest": 7}, "shares_of_the_lowest_empty_state_percent": {"Cu 3d": 36, "F 2p": 15, "the rest": 49}}, "structure": {"cell": {"a": 2.873, "c": 17.393}, "sites": [["Li", "3a", 0, 0, 0], ["Cu", "3b", 0, 0, 0.5], ["F", "6c", 0, 0, 0.3952]], "relaxed_in": "r²SCAN", "starting_structure": "a calculated one from the Materials Project"}, "ground_state": {"method": "r²SCAN", "program": "our DFT code", "energy_above_hull_meV_per_atom": 51, "magnetic_order": "none"}, "notes_on_the_results": {"notes": ["The rest of the states lies in shells that aren't named, such as most elements' outer s, or in no orbital, as between the atoms. At the conduction-band bottom it is so large that the named shells are a poor description. Most metals' empty p shells aren't projected on, so their neighbours' counts and shares take in part of that weight."]}, "run_times": {"this_property": ["Our DFT code, r²SCAN single point with density of states (4 atoms, 10×10×10 k-mesh, 22×22×22 k-mesh for the density of states): 20 s on 4 vCPUs (Intel Xeon)."]}}